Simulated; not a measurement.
{"formula": "BaNi2In5", "space_group": "Immm", "property": "Bader charges", "method": {"name": "r²SCAN, with Bader's analysis of the density", "program": "our DFT code", "known_error": "In our tests on over 100 crystals, our DFT code's and VASP's mean charges of an element differed by 0.01 e in the median, and by about 0.3 e at most, in perchlorates, where our DFT code's match a calculation with all the electrons."}, "notes": ["Sites are numbered by element in the order of the structure's list, and are given only where an element's atoms differ by 0.05 e or more.", "A Bader charge is not an oxidation state: in a salt it's usually smaller, and in an alloy it also counts how the atoms share the space.", "Our own script averages the atoms' charges, and gives any maximum of the density on a bond between two like atoms of a non-metal or metalloid to those atoms.", "Electrons between the atoms, as in an electride, count as an atom's unless the density has a maximum there."], "structure": {"cell": {"a": 4.414, "b": 7.619, "c": 10.897}, "sites": [["Ba", "2a", 0, 0, 0], ["Ni", "4j", 0.5, 0, 0.2715], ["In", "2d", 0.5, 0, 0.5], ["In", "8l", 0, 0.196, 0.3381]], "relaxed_in": "r²SCAN", "starting_structure": "a calculated one from the Alexandria database"}, "values": {"mean_charges_e": {"Ba": 1.23, "Ni": -0.61, "In": 0.0}, "charges_of_unlike_sites_e": {"In1": 0.07, "In2": -0.02}, "mean_basin_volumes_Å3": {"Ba": 28.0, "Ni": 17.6, "In": 24.0}}, "ground_state": {"method": "r²SCAN", "program": "our DFT code", "energy_above_hull_meV_per_atom": 28, "magnetic_order": "none"}, "run_times": {"this_property": ["Our DFT code, r²SCAN single point with Bader charges (8 atoms, 540 k-points): 37 s on 4 vCPUs (AMD EPYC)."]}}